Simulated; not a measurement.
{"formula": "Sn(HF2)F3", "space_group": "C2/c", "property": "Bader charges", "method": {"name": "r²SCAN+rVV10, with Bader's analysis of the density", "program": "our DFT code", "known_error": "In our tests on over 100 crystals, our DFT code's and VASP's mean charges of an element differed by 0.01 e in the median, and by about 0.3 e at most, in perchlorates, where our DFT code's match a calculation with all the electrons."}, "notes": ["Sites are numbered by element in the order of the structure's list, and are given only where an element's atoms differ by 0.05 e or more.", "A Bader charge is not an oxidation state: in a salt it's usually smaller, and in an alloy it also counts how the atoms share the space.", "Our own script averages the atoms' charges, and gives any maximum of the density on a bond between two like atoms of a non-metal or metalloid to those atoms.", "The values leave out spin–orbit coupling.", "The remaining notes are on the crystal's structure and ground state.", "The gap of a halide in r²SCAN+rVV10 is typically 25 to 35% too narrow, by our tests."], "structure": {"cell": {"a": 9.324, "b": 5.517, "c": 7.697, "beta": 121.61}, "sites": [["Sn", "4a", 0, 0, 0], ["H", "4e", 0, 0.3424, 0.25], ["F", "4e", 0, 0.868, 0.25], ["F", "8f", 0.0555, 0.3232, 0.4215], ["F", "8f", 0.2311, 0.0762, 0.1676]], "relaxed_in": "r²SCAN+rVV10", "starting_structure": "a calculated one from the Alexandria database"}, "values": {"mean_charges_e": {"Sn": 2.83, "H": 0.75, "F": -0.72}, "charges_of_unlike_sites_e": {"F1": -0.74, "F2": -0.73, "F3": -0.69}, "mean_basin_volumes_Å3": {"Sn": 9.6, "H": 0.8, "F": 14.8}}, "ground_state": {"method": "r²SCAN+rVV10", "program": "our DFT code", "energy_above_hull_meV_per_atom": 46, "magnetic_order": "none"}, "run_times": {"this_property": ["Our DFT code, r²SCAN+rVV10 single point with Bader charges (14 atoms, 240 k-points): 11 s on 16 vCPUs (Intel Xeon)."]}}